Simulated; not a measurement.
{"material": "amorphous SiO₂/largely crystalline HfO₂ with an oxide layer of 75% Ac and 25% Lu", "family": "dipole layers between amorphous silica and largely crystalline hafnia", "design": {"dopant": "Ac", "codopant": "Lu", "share": 25}, "added_cations_1e14_per_cm2": {"Ac": 5.44, "Lu": 1.81}, "method": "Learned potentials made this structure. NEP89 quenched the two films, and PET-MAD relaxed them, and then, with every mass set to 25 u, melted the middle of the stack at 5000 K, held it at 3200 K for 4.5 ps, cooled it to 1400 K in 9 ps and then to 100 K, and relaxed it. r²SCAN at 500 eV (PAW, Γ point, dipole correction) then relaxed it for up to 12 steps, towards 0.12 eV/Å. Atoms tagged 0 stayed where the potentials put them, and those tagged 2 moved as one body. The undoped stacks' and crystalline oxides' values were calculated beforehand in the DFT code, with the same PAW files. A threshold shift is the vacuum step of a blank, which is the same stack with a layer of HfO₂, less this stack's.", "check_against_measurements": "This method missed its check: for six elements, differences between mean shifts were 0.32 V off, where 0.25 was allowed and predicting no change gives 0.44. That supports a large change's direction, and not its size. The other quantities are unchecked. No measured shift was compared for Ac. No measured shift was compared for Lu.", "limits": "There is no silicon channel, gate metal or fixed charge, and the layer was put at the interface by hand. The potentials have no explicit long-range electrostatics. PET-MAD's energies favour large dipoles more than r²SCAN's do, so it probably exaggerates differences between layers. The slab's free faces can set its gap. The melt's height is fixed by an assumed volume for each oxide, which the added thickness mostly repeats.", "note": "This is one small glass. Its step scatters from glass to glass by 0.6 to 1.2 V, depending on the layer, so only the mean of many is a prediction. A state's shares are as the DFT code divides it among the atoms, and another division would give other shares.", "zero_of_the_shifts": "The blank only adds HfO₂ to HfO₂, which should shift nothing, yet its vacuum step lies 0.26 ± 0.05 V from that of the stack with no layer, for an unknown cause. So the zero of these shifts is unsure by about that much, and those from the blank were mostly more negative than the measured ones.", "threshold_shift_of_all_cells_V": {"mean": -0.499, "standard_error": 0.071, "cells": 128, "mean_from_the_stack_with_no_layer": -0.234}, "r2SCAN": {"vacuum_step_hafnia_less_silica_eV": -1.723, "slab_gap_eV": 3.678, "highest_filled_state_shares": {"Si": 0.0, "O": 0.87, "Hf": 0.01, "Ac": 0.11, "Lu": 0.01}, "lowest_empty_state_shares": {"Si": 0.0, "O": 0.46, "Hf": 0.54, "Ac": 0.0, "Lu": 0.0}, "threshold_shift_V": 0.183, "largest_force_left_eV_per_angstrom": 0.246, "dopants": {"Ac": {"effective_coordination_number": 5.29, "oxygen_bond_angstrom": 2.506, "share_of_its_oxygens_on_Si": 0.52, "share_of_its_oxygens_on_Hf": 0.44}, "Lu": {"effective_coordination_number": 5.31, "oxygen_bond_angstrom": 2.21, "share_of_its_oxygens_on_Si": 0.5, "share_of_its_oxygens_on_Hf": 0.5}}, "Si_O_Si_bridges": 42, "oxygens_on_one_Si": 12, "O_O_bonds": 0}, "structure_from_the_learned_potentials": {"cell_angstrom": [10.5, 10.5, 30.0], "elements": "Si O Si O O O O Si Si Si O Si Si O O O O O Si O O O Si Si O O Si O O Si Si O Si O O O O O Si O O Si O O O O O Si Si O O O O Si Si O O O O O O Si Si O O O O Si O Si O O O Hf Hf O Hf Hf O Hf Hf O O O O O O O O O Hf Hf Hf O O O O O O O Hf Hf Hf Hf O O O O Hf O O O Hf O O Hf O O O O O Hf O O O O O Hf O O O O Hf O Hf Hf Hf Hf O O O O O Hf O Ac O Lu O Ac Ac O O O Ac O O Ac O Ac O Lu O O", "tags": "11111001000011011001110101010110000100111000010100101100000111001011101122211121121121111122211112121112121211111212221211212212111211111211122111111111111111111111", "positions_angstrom": [[5.577, 7.24, 11.031], [0.91, 3.538, 17.353], [10.411, 3.915, 9.878], [4.328, 3.116, 14.817], [5.149, 1.917, 10.168], [4.228, 0.771, 6.091], [3.615, 0.023, 8.446], [10.179, 6.738, 10.181], [8.544, 1.323, 6.207], [1.654, 8.799, 6.712], [7.317, 7.693, 6.189], [6.32, 3.353, 6.244], [7.633, 5.392, 9.766], [7.05, 3.808, 9.921], [10.498, 6.438, 8.633], [6.248, 2.561, 12.495], [8.642, 6.506, 10.54], [3.289, 8.769, 6.542], [4.272, 9.977, 7.061], [6.395, 8.522, 10.48], [2.125, 1.616, 14.731], [0.356, 3.737, 21.37], [1.027, 1.058, 5.923], [5.756, 3.129, 9.265], [3.034, 5.487, 8.108], [3.756, 1.781, 12.555], [7.544, 6.204, 6.831], [0.282, 7.95, 10.966], [8.376, 9.32, 8.072], [3.618, 1.725, 14.215], [5.161, 1.63, 11.764], [3.107, 3.1, 7.218], [0.102, 6.146, 7.053], [7.594, 2.522, 5.659], [7.888, 10.376, 5.792], [5.612, 0.051, 11.959], [9.104, 5.886, 6.524], [1.35, 9.315, 8.253], [1.606, 5.195, 12.094], [9.875, 0.124, 9.864], [0.322, 5.231, 10.941], [2.081, 4.222, 7.753], [1.308, 1.248, 7.528], [0.946, 4.78, 6.745], [2.177, 1.953, 5.144], [10.208, 2.594, 10.81], [8.712, 1.345, 7.852], [6.892, 9.846, 11.217], [7.343, 9.203, 6.792], [6.665, 4.953, 6.251], [5.217, 7.427, 12.605], [1.139, 9.95, 5.664], [1.496, 3.932, 13.015], [3.7, 5.552, 9.621], [8.544, 0.18, 8.976], [5.803, 9.532, 7.183], [6.145, 2.661, 7.722], [0.892, 7.412, 6.403], [7.179, 6.339, 8.41], [9.109, 4.466, 9.192], [1.273, 3.678, 9.061], [0.302, 1.036, 10.826], [2.012, 0.276, 8.64], [4.918, 3.121, 5.406], [2.853, 5.297, 11.042], [10.025, 1.533, 5.562], [1.761, 0.849, 10.137], [1.122, 6.299, 14.719], [4.636, 4.27, 9.469], [3.613, 2.255, 5.917], [4.366, 6.989, 9.941], [7.392, 0.388, 10.085], [2.136, 9.634, 23.007], [9.142, 7.962, 24.137], [0.403, 5.526, 22.528], [9.206, 4.767, 18.79], [9.2, 2.624, 21.955], [9.017, 1.085, 16.454], [9.152, 4.536, 23.034], [3.937, 2.146, 19.231], [5.738, 7.381, 20.138], [7.393, 6.717, 24.265], [1.868, 2.528, 19.814], [7.362, 0.985, 21.723], [5.64, 1.57, 23.711], [5.765, 5.643, 15.522], [1.074, 8.828, 19.996], [4.014, 6.174, 20.663], [7.665, 4.382, 13.982], [7.62, 8.411, 20.153], [3.883, 0.234, 23.544], [7.384, 0.234, 23.555], [5.64, 7.97, 24.13], [2.274, 8.964, 17.137], [3.886, 3.665, 21.351], [9.82, 10.08, 15.466], [7.785, 7.976, 15.775], [3.895, 9.156, 24.847], [7.182, 3.353, 17.453], [9.143, 1.566, 23.727], [7.194, 8.499, 17.549], [0.346, 8.986, 16.875], [0.845, 0.429, 19.704], [3.903, 5.529, 22.527], [3.866, 7.86, 19.038], [2.142, 1.57, 23.709], [6.983, 5.672, 20.493], [2.131, 7.063, 22.33], [7.58, 3.79, 19.39], [3.856, 1.275, 21.729], [6.329, 6.82, 18.251], [4.221, 3.576, 17.924], [2.164, 2.686, 21.978], [5.653, 4.543, 23.024], [0.344, 6.298, 20.589], [0.382, 0.232, 23.554], [5.633, 7.062, 22.324], [3.892, 6.715, 24.268], [2.823, 0.271, 19.292], [0.388, 9.152, 24.855], [1.975, 5.755, 18.746], [7.473, 0.108, 19.885], [7.382, 9.155, 24.856], [9.43, 10.072, 20.202], [2.152, 4.54, 23.026], [0.393, 6.711, 24.274], [7.434, 3.542, 21.61], [7.408, 5.526, 22.527], [8.821, 2.235, 19.879], [1.398, 6.526, 13.064], [6.422, 5.856, 10.957], [5.642, 9.635, 22.995], [3.975, 9.628, 18.01], [9.517, 8.008, 18.138], [0.656, 4.263, 19.072], [9.601, 8.023, 20.229], [5.582, 2.653, 21.999], [2.139, 7.966, 24.136], [5.403, 8.932, 16.677], [5.885, 2.256, 19.936], [0.477, 1.181, 21.685], [9.146, 7.059, 22.329], [9.136, 9.63, 23.01], [2.27, 7.144, 20.155], [7.786, 0.028, 17.868], [8.537, 2.416, 13.215], [0.123, 0.359, 17.824], [1.204, 3.43, 15.254], [5.711, 9.523, 19.4], [5.424, 4.859, 13.358], [6.028, 9.235, 14.341], [0.103, 0.602, 12.345], [2.399, 5.585, 15.383], [4.623, 0.586, 14.806], [4.062, 5.801, 17.162], [10.357, 5.335, 14.947], [4.666, 1.021, 17.714], [8.168, 5.337, 16.091], [0.683, 7.797, 15.185], [10.205, 8.896, 13.06], [7.375, 1.15, 15.282], [5.636, 2.215, 16.322], [7.912, 9.583, 12.454], [9.702, 2.565, 15.322]]}, "structure_after_r2SCAN": {"cell_angstrom": [10.5, 10.5, 30.0], "elements": "Si O Si O O O O Si Si Si O Si Si O O O O O Si O O O Si Si O O Si O O Si Si O Si O O O O O Si O O Si O O O O O Si Si O O O O Si Si O O O O O O Si Si O O O O Si O Si O O O Hf Hf O Hf Hf O Hf Hf O O O O O O O O O Hf Hf Hf O O O O O O O Hf Hf Hf Hf O O O O Hf O O O Hf O O Hf O O O O O Hf O O O O O Hf O O O O Hf O Hf Hf Hf Hf O O O O O Hf O Ac O Lu O Ac Ac O O O Ac O O Ac O Ac O Lu O O", "tags": "11111001000011011001110101010110000100111000010100101100000111001011101122211121121121111122211112121112121211111212221211212212111211111211122111111111111111111111", "positions_angstrom": [[5.6, 7.259, 10.881], [1.314, 3.496, 17.139], [10.443, 3.884, 9.872], [4.395, 3.118, 14.738], [5.031, 2.006, 10.106], [4.228, 0.771, 6.091], [3.615, 0.023, 8.446], [10.202, 6.718, 10.189], [8.544, 1.323, 6.207], [1.654, 8.799, 6.712], [7.317, 7.693, 6.189], [6.32, 3.353, 6.244], [7.672, 5.359, 9.745], [7.103, 3.76, 9.956], [10.498, 6.438, 8.633], [6.238, 2.351, 12.419], [8.681, 6.41, 10.579], [3.289, 8.769, 6.542], [4.272, 9.977, 7.061], [6.498, 8.503, 10.372], [2.213, 1.577, 14.702], [0.947, 3.767, 21.167], [1.027, 1.058, 5.923], [5.795, 3.149, 9.248], [3.034, 5.487, 8.108], [3.711, 1.75, 12.504], [7.544, 6.204, 6.831], [0.254, 7.953, 10.957], [8.376, 9.32, 8.072], [3.692, 1.717, 14.165], [5.07, 1.56, 11.663], [3.107, 3.1, 7.218], [0.102, 6.146, 7.053], [7.594, 2.522, 5.659], [7.888, 10.376, 5.792], [5.398, -0.056, 11.698], [9.104, 5.886, 6.524], [1.35, 9.315, 8.253], [1.757, 5.209, 11.967], [9.853, 0.112, 9.877], [0.412, 5.219, 10.891], [2.081, 4.222, 7.753], [1.308, 1.248, 7.528], [0.946, 4.78, 6.745], [2.177, 1.953, 5.144], [10.254, 2.56, 10.803], [8.712, 1.345, 7.852], [6.806, 9.884, 11.095], [7.343, 9.203, 6.792], [6.665, 4.953, 6.251], [5.169, 7.403, 12.429], [1.139, 9.95, 5.664], [1.72, 3.928, 12.862], [3.8, 5.602, 9.523], [8.544, 0.18, 8.976], [5.803, 9.532, 7.183], [6.145, 2.661, 7.722], [0.892, 7.412, 6.403], [7.179, 6.339, 8.41], [9.144, 4.429, 9.17], [1.293, 3.639, 9.043], [0.324, 0.987, 10.836], [2.012, 0.276, 8.64], [4.918, 3.121, 5.406], [3.002, 5.29, 10.927], [10.025, 1.533, 5.562], [1.772, 0.829, 10.137], [1.403, 6.41, 14.529], [4.803, 4.397, 9.288], [3.613, 2.255, 5.917], [4.415, 7.072, 9.768], [7.33, 0.451, 9.999], [2.69, 9.669, 22.715], [9.696, 7.997, 23.845], [0.957, 5.561, 22.237], [9.603, 4.907, 18.398], [9.769, 2.671, 21.695], [9.183, 1.307, 16.394], [9.706, 4.571, 22.742], [4.451, 2.06, 19.05], [6.233, 7.341, 19.779], [7.947, 6.752, 23.973], [2.387, 2.51, 19.577], [7.982, 1.012, 21.412], [6.194, 1.605, 23.42], [6.027, 5.633, 15.266], [1.521, 8.787, 19.581], [4.528, 6.211, 20.371], [7.799, 4.278, 13.666], [8.072, 8.358, 20.079], [4.437, 0.27, 23.252], [7.938, 0.269, 23.264], [6.194, 8.006, 23.839], [2.698, 9.209, 16.73], [4.443, 3.686, 21.086], [10.01, 10.197, 15.368], [8.116, 7.964, 15.181], [4.449, 9.192, 24.555], [7.828, 2.994, 17.24], [9.697, 1.601, 23.435], [7.732, 8.483, 17.006], [0.728, 9.214, 16.6], [1.281, 0.444, 19.444], [4.457, 5.564, 22.235], [4.24, 7.732, 18.583], [2.696, 1.605, 23.417], [7.494, 5.643, 20.2], [2.685, 7.098, 22.038], [8.14, 3.78, 19.117], [4.42, 1.293, 21.429], [6.933, 6.879, 17.911], [4.824, 3.469, 17.727], [2.718, 2.721, 21.69], [6.207, 4.578, 22.732], [0.805, 6.308, 20.316], [0.936, 0.267, 23.262], [6.187, 7.098, 22.033], [4.446, 6.75, 23.976], [3.268, 0.221, 19.094], [0.942, 9.187, 24.564], [2.42, 5.604, 18.587], [7.791, -0.122, 19.707], [7.936, 9.19, 24.564], [9.878, 10.039, 19.933], [2.706, 4.575, 22.734], [0.947, 6.746, 23.982], [8.001, 3.552, 21.323], [7.962, 5.562, 22.235], [9.694, 2.561, 19.59], [1.623, 6.565, 12.881], [6.421, 5.865, 10.85], [6.195, 9.67, 22.703], [4.345, 9.582, 17.752], [9.878, 8.103, 17.775], [0.97, 4.18, 18.833], [10.055, 8.013, 19.856], [6.148, 2.69, 21.715], [2.693, 8.001, 23.844], [5.843, 8.939, 16.479], [6.437, 2.244, 19.708], [0.998, 1.189, 21.418], [9.699, 7.094, 22.037], [9.69, 9.665, 22.718], [2.731, 7.109, 19.838], [8.124, -0.068, 17.737], [8.578, 2.18, 13.057], [0.477, 0.526, 17.632], [1.372, 3.475, 15.022], [6.005, 9.412, 19.395], [5.534, 4.766, 13.131], [5.903, 9.093, 14.096], [0.108, 0.52, 12.337], [2.671, 5.679, 15.178], [4.755, 0.614, 14.728], [4.355, 5.677, 16.916], [10.626, 5.46, 14.761], [5.187, 0.924, 17.585], [8.437, 5.202, 15.728], [0.991, 7.915, 14.993], [10.014, 8.8, 13.103], [7.611, 1.124, 15.169], [5.89, 2.169, 16.094], [7.766, 9.746, 12.391], [9.854, 2.707, 15.159]]}, "run_times": ["melt and quench of 2 cells with the learned potential PET-MAD, 64 runs (164 atoms): 3,224 to 7,169 s each on 4 vCPUs (AMD EPYC, Intel Xeon).", "r²SCAN relaxation, 128 runs (164 atoms): 343 to 2,541 s each on 16 vCPUs (AMD EPYC, Intel Xeon).", "HSE06 single point, 4 runs (164 atoms): 760 to 2,092 s each on 16 vCPUs (AMD EPYC, Intel Xeon)."]}